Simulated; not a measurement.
{"formula": "K2LiCrH6", "space_group": "P-3m1", "property": "magnetic ground state among collinear orders", "method": {"name": "r²SCAN", "program": "dft", "known_error": "On insulators without a U in our tests, it told rightly whether a magnet has a net moment or is an antiferromagnet in 124 of 135, missed measured ordered moments by 0.4 μB on average, and gave an order to 9 of 22 that really have none. Its competing phases and elements may have used any of our builds. Put on one zero, their energies agreed within 0.13 meV per atom in nine of ten, but about one magnetic run in fifty ended in another state."}, "notes": ["The moments are spins alone, and a site's is that within a sphere whose radius is about 0.4 of its atom's shortest bond."], "caution": "Some of these results are doubtful; see the notes after them.", "structure": {"cell": {"a": 5.71, "c": 4.943}, "sites": [["K", "2d", "1/3", "2/3", 0.2673], ["Li", "1a", 0, 0, 0], ["Cr", "1b", 0, 0, 0.5], ["H", "6i", 0.1392, 0.8608, 0.7153]], "relaxed_in": "r²SCAN", "starting_structure": "a calculated one, made by putting other elements into a structure from the Materials Project or the Crystallography Open Database and relaxing it with the learned potential PET-OMat"}, "values": {"magnetic_order": "antiferromagnetic", "kind_of_order_is_decided_in_this_method": true, "net_moment_μB_per_formula_unit": 0.0, "site_moments_μB": {"Cr": [2.13, -2.13]}, "list_of_orders": [{"order": "the ground state's order (spins opposed in all of the Cr–Cr pairs at 4.94 Å and 2/3 at 5.71 Å)", "energy_meV_per_magnetic_atom": -2.1}, {"order": "spins opposed in none of the Cr–Cr pairs at 4.94 Å and 2/3 at 5.71 Å", "energy_meV_per_magnetic_atom": -1.5}, {"order": "spins opposed in all of the Cr–Cr pairs at 4.94 Å and none at 5.71 Å", "energy_meV_per_magnetic_atom": -0.6}, {"order": "parallel spins", "energy_meV_per_magnetic_atom": 0}]}, "ground_state": {"method": "r²SCAN", "program": "dft", "energy_above_hull_meV_per_atom": 0}, "notes_on_the_results": {"notes": ["By their coarse meshes of k-points, the list's energies can be several meV off.", "Spins are opposed in all of the Cr–Cr pairs at 4.94 Å and in 2/3 at 5.71 Å. The spins form alternating (011) layers, 3.5 Å apart.", "This is the lowest state found from five collinear starts. The list's distances and energies, per Cr, are from rougher runs with fewer k-points, on the structure relaxed from parallel spins. With the full k-points, and relaxed only where that promised a gain, this state lies 2.1 meV per Cr below parallel spins. Relaxing this order promised next to no gain, so its structure is the one to which the parallel start relaxed. The list leaves out the state without moments, which lies at +2881.", "Without a U, the gap in r²SCAN of a compound with moments on an open d shell can be several times too narrow."]}}